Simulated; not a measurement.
{"formula": "Zn2TeSe", "space_group": "Cm", "property": "band gap under pressure", "method": {"name": "r²SCAN+rVV10, from cells of slightly less and more volume with the shape and atoms relaxed, at 0 K", "program": "dft", "known_error": "In our tests of r²SCAN on nine mostly stiff crystals without moments, the gap's dE/d ln V was on average 1.0 eV from the measured one and its dE/dP 7 meV per GPa, though a soft crystal's error per GPa can be many times that."}, "notes": ["The slopes leave out spin–orbit coupling, which can change them.", "The remaining notes are on the crystal's structure and ground state.", "The gap in r²SCAN+rVV10 is typically 20 to 30% too narrow, by our tests.", "With spin–orbit coupling a gap in r²SCAN+rVV10 is usually too narrow, so it needn't be nearer the real one than the gap without."], "structure": {"cell": {"a": 13.736, "b": 4.154, "c": 7.17, "beta": 100.22}, "sites": [["Zn", "2a", 0, 0, 0], ["Zn", "2a", 0.2363, 0, 0.7482], ["Zn", "2a", 0.4827, 0, 0.4668], ["Zn", "2a", 0.7463, 0, 0.2215], ["Te", "2a", 0.4301, 0, 0.8009], ["Te", "2a", 0.6761, 0, 0.54], ["Se", "2a", 0.1819, 0, 0.0543], ["Se", "2a", 0.9276, 0, 0.2906]], "relaxed_in": "r²SCAN+rVV10", "starting_structure": "a calculated one from the Alexandria database"}, "values": {"gap_slope_with_pressure_meV_per_GPa": 67.1, "gap_slope_with_log_volume_eV": -3.97, "least_direct_gap_slope_with_log_volume_eV": -3.97, "hydrostatic_bulk_modulus_GPa": 59.2}, "measured": ["Measured on ZnSe0.5Te0.5 (alloy, F-43m): pressure slope of the gap 76 meV/GPa."], "ground_state": {"method": "r²SCAN+rVV10", "program": "dft", "energy_above_hull_meV_per_atom": 18, "band_gap_eV": 1.59, "band_gap_with_spin_orbit_eV": 1.42, "magnetic_order": "none"}, "notes_on_the_results": {"notes": ["With 2% less and more volume (steps of 0.02 in ln V), and the shape and atoms relaxed, the pressure changes by +1.24 and −1.13 GPa, which is a bulk modulus of 59.2 GPa. Each 1% of volume changes a by 0.33%, b by 0.34% and c by 0.33%, and the angles too.", "The r²SCAN+rVV10 gap changes by +79 meV when squeezed and by −80 meV when stretched, so dE/d ln V is −3.97 eV and dE/dP is 67.1 meV per GPa.", "The gap stays direct, so the least direct gap has nearly the same slope."]}, "run_times": {"this_property": ["r²SCAN+rVV10 relaxation in a fixed cell, 7 runs (8 atoms, 192 k-points): from 8 s (1 step) to 26 s (4 steps) on 16 vCPUs (AMD EPYC), summing to 2.2 min.", "r²SCAN+rVV10 single point with band energies, 3 runs (8 atoms, bands at 53 k-points): from 17 s (48 k-points) to 19 s (60 k-points) on 4 vCPUs (AMD EPYC), summing to 54 s.", "Together these used 39 vCPU-minutes."]}}